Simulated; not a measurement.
{"formula": "Mn4FeGe3", "space_group": "P-31m", "property": "relaxed structure and formation energy", "method": {"name": "r²SCAN", "program": "dft", "known_error": "On magnetic metals in our tests, it missed measured formation enthalpies by 0.08 eV per atom and volumes by 2% on average. Its competing phases and elements may have used one too. Put on one zero, their energies agreed within 0.13 meV per atom in nine of ten, but about one magnetic run in fifty ended in another state."}, "notes": ["A learned potential took the relaxation's first steps, and DFT finished it. No distortion of lower symmetry was looked for, except any that an order of spins or orbitals brings, so the crystal may be unstable against one.", "The hull is built from a list of measured and predicted phases of these elements, in the same method. Most of those were relaxed by a learned potential and then loosely by DFT, which in a few left the potential's cell as it was.", "In our tests the cohesive energies of 22 transition metals missed by 0.4 eV per atom on average, and a compound carries its elements' errors in proportion.", "The states at the Fermi level are averaged over about 0.1 eV.", "A label such as Mn1 counts that element's sites, in the structure's order.", "The formation energy is relative to antiferromagnetic δ-Mn (lower in r²SCAN than its usual form), ferromagnetic bcc Fe and diamond Ge.", "Our list of phases has no other structure of this formula, so none was compared.", "The relaxed crystal is itself among the listed phases, one from the Materials Project.", "r²SCAN puts the magnetic metals Cr, Fe and Co too low in energy beside many of their compounds, so one that has been made can seem unstable, most of all where that element is among its competing phases. In our tests, the formation energies of CoSb, Co₂P, Zr₂Co, HfCo₂, FeGe, FeSi and Cr₃Si lay about 0.1 to 0.2 eV per atom above measured ones, but those of Pt's alloys with Cr or Fe (CrPt₃, FePt, FePt₃ and Fe₃Pt) lay about as far below.", "r²SCAN can give a metal moments that are too large, or that the real one lacks, and can choose the wrong order.", "r²SCAN's large moments on Mn made several metals' volumes over 5% too large in our tests."], "values": {"formation_energy_eV_per_atom": -0.181, "energy_above_hull_meV_per_atom": 0, "cohesive_energy_eV_per_atom": 3.83, "band_gap_eV": 0.0, "states_at_fermi_level_per_eV_per_atom": 0.38, "unenhanced_sommerfeld_coefficient_mJ_per_K2_per_mol_of_atoms": 0.89, "density_g_per_cm3": 7.39, "volume_Å3_per_atom": 13.86, "magnetic_order": "ferromagnetic", "kind_of_order_is_decided_in_this_method": true, "net_moment_μB_per_formula_unit": 15.0, "dimensions_of_bonding": 3, "is_polar": false, "nearest_neighbours_Å": {"Mn–Fe": 2.47, "Mn–Ge": 2.48}, "neighbours": {"Mn1": "2 Fe at 2.47 Å, 6 Ge at 2.55 Å and 6 Mn at 3.05 Å", "Mn2": "5 Ge at 2.48 to 2.73 Å, 8 Mn (4 at 3.02, 2 at 3.03 and 2 at 3.05 Å) and 2 Fe at 3.05 Å", "Fe": "8 Mn (2 at 2.47 and 6 at 3.05 Å) and 6 Ge at 2.52 Å", "Ge": "7 Mn at 2.48 to 2.73 Å, 2 Fe at 2.52 Å and 2 Ge at 2.86 and 2.95 Å"}, "lowest_mixture_of_other_formulas": [{"formula": "Mn5Ge3", "space_group": "P6_3/mcm", "share_of_atoms": 0.6, "formation_energy_eV_per_atom": -0.193, "structure_is_from": "the Materials Project"}, {"formula": "MnFeGe", "space_group": "Pnma", "share_of_atoms": 0.375, "formation_energy_eV_per_atom": -0.157, "structure_is_by_analogy": true}, {"formula": "Ge", "share_of_atoms": 0.025}], "energy_above_that_mixture_meV_per_atom": -6}, "measured": ["Measured on Mn0.8Fe0.2Ge0.6 (alloy, P63/mcm): saturation moment per atom 1.312 μB (Sucksmith balance)."], "structure": {"cell": {"a": 7.196, "c": 4.946}, "sites": [["Mn", "2c", "1/3", "2/3", 0], ["Mn", "6k", 0.2422, 0, 0.2501], ["Fe", "2d", "1/3", "2/3", 0.5], ["Ge", "6k", 0.3939, 0, 0.7448]], "relaxed_in": "r²SCAN", "before_relaxation": {"source": "a calculated one from the Materials Project", "space_group": "P-31m", "cell": {"a": 7.198, "c": 4.953}, "sites": [["Mn", "2c", "1/3", "2/3", 0], ["Mn", "6k", 0.2417, 0, 0.2489], ["Fe", "2d", "1/3", "2/3", 0.5], ["Ge", "6k", 0.3942, 0, 0.7433]]}}, "run_times": {"relaxation_and_ground_state": ["The learned potential PET-OMat, first guess at the structure, which DFT may not use (16 atoms): 7 s on 4 vCPUs (Intel Xeon).", "r²SCAN single point, 6 runs (spin-polarised): from 20 s (16 atoms, 80 k-points) to 5.5 min (32 atoms, 192 k-points) on 4 vCPUs, summing to 9.7 min.", "r²SCAN single point, 11 runs (spin-polarised, light settings): from 9 s to 44 s (both of those: 16 atoms, 288 k-points) on 16 vCPUs, summing to 3.2 min.", "r²SCAN single point, 4 runs (spin-polarised): from 3 s (32 atoms, 144 k-points, light settings) to 4 s (16 atoms, 490 k-points) on one H100 GPU, summing to 14 s.", "r²SCAN relaxation (16 atoms, 162 k-points, spin-polarised, 6 steps): 4 s on one H100 GPU.", "r²SCAN relaxation, 2 runs (32 atoms, 81 k-points, spin-polarised): 33 s (5 steps) and 45 s (6 steps) on 16 vCPUs.", "r²SCAN relaxation (16 atoms, 162 k-points, spin-polarised, 7 steps): 97 s on 4 vCPUs (AMD EPYC).", "r²SCAN single point with band energies (16 atoms, 490 k-points, bands at 144 k-points, spin-polarised): 42 s on 16 vCPUs (AMD EPYC).", "Together these used 2.1 vCPU-hours and 18 s of an H100."]}}